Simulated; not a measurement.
{"formula": "GaSe2", "space_group": "P1", "property": "Seebeck coefficient against doping and temperature", "of": {"carriers": "holes"}, "method": {"name": "Boltzmann equation at a constant relaxation time, on r²SCAN's bands with spin–orbit coupling and without rVV10", "program": "The DFT code and BoltzTraP2 26.3.1", "known_error": "In our only tests with gaps over 1 eV in r²SCAN, on three oxides and TiCoSb, whose gaps reach 2.2 eV, it fell short of all 14 measured coefficients, typically by a third."}, "notes": ["BoltzTraP2 interpolated the bands from 677 k-points that symmetry leaves distinct, and misses further points near the edges by about 1 meV.", "Each mass is that of one parabolic band with as many holes and the same conductivity or Seebeck coefficient. Those are of the holes alone, and count the undoped crystal's own among them.", "The values without an axis are for grains of all orientations side by side. In so low a symmetry the axes are the conductivity's principal ones, which are found anew at each doping and temperature.", "While one sign of carrier conducts, the coefficient depends on how the relaxation time changes with energy, and not on its length. The second set of values has scattering in proportion to the density of states, which in doped crystals missed measurements by more, nearly always falling short, and sometimes had the wrong sign.", "The highest power factor is sought among the dopings of 10¹⁷ to 10²¹ per cm³ that give the coefficient the carriers' own sign, and leave the Fermi level within 0.5 eV of the gap.", "Doping only moves the Fermi level in the static crystal's bands, which is crude at 10²¹ per cm³. Phonon drag and polarons are left out, and whether the crystal can be so doped or so heated isn't calculated."], "caution": "Some of these results are doubtful; see the notes after them.", "structure": {"cell": {"a": 3.849, "b": 6.041, "c": 6.901, "alpha": 69.54, "beta": 87.06, "gamma": 81.91}, "sites": [["Ga", "1a", 0, 0, 0], ["Ga", "1a", 0.324, 0.582, 0.739], ["Se", "1a", 0.1234, 0.9949, 0.6667], ["Se", "1a", 0.4014, 0.4863, 0.4292], ["Se", "1a", 0.4973, 0.8919, 0.2387], ["Se", "1a", 0.8427, 0.4184, 0.9709]], "relaxed_in": "r²SCAN+rVV10", "starting_structure": "a calculated one from the Alexandria database"}, "values": {"net_doping_per_cm3": [1e+18, 1e+19, 1e+20, 1e+21], "seebeck_coefficient_microvolt_per_K": {"300 K": [581, 384, 196, 62], "600 K": [673, 475, 280, 109], "900 K": [357, 519, 328, 144]}, "seebeck_coefficient_with_scattering_by_density_of_states_microvolt_per_K": {"300 K": [522, 326, 145, 33], "600 K": [616, 419, 227, 79], "900 K": [124, 466, 282, 115]}, "seebeck_coefficient_by_axis_microvolt_per_K": {"best conducting": {"300 K": [586, 389, 200, 68], "600 K": [681, 483, 288, 118], "900 K": [537, 533, 338, 153]}, "second": {"300 K": [569, 372, 187, 54], "600 K": [659, 461, 266, 91], "900 K": [61, 494, 309, 122]}, "third": {"300 K": [576, 379, 192, 33], "600 K": [651, 453, 255, 60], "900 K": [131, 466, 286, 89]}}, "conductivity_over_relaxation_time_1e18_per_ohm_m_s": {"300 K": [0.02, 0.2, 2.0, 18], "600 K": [0.019, 0.19, 1.9, 17], "900 K": [0.025, 0.18, 1.8, 16]}, "conductivity_over_relaxation_time_by_axis_1e18_per_ohm_m_s": {"best conducting": {"300 K": [0.039, 0.39, 4.0, 38], "600 K": [0.039, 0.39, 3.9, 37], "900 K": [0.045, 0.38, 3.7, 36]}, "second": {"300 K": [0.016, 0.16, 1.6, 13], "600 K": [0.014, 0.14, 1.4, 11], "900 K": [0.022, 0.12, 1.2, 9.8]}, "third": {"300 K": [0.0056, 0.056, 0.54, 3.8], "600 K": [0.0049, 0.048, 0.47, 3.2], "900 K": [0.0074, 0.039, 0.37, 2.6]}}, "undoped_seebeck_coefficient_microvolt_per_K": {"600 K": -611, "900 K": -437}, "undoped_seebeck_coefficient_with_scattering_by_density_of_states_microvolt_per_K": {"600 K": -779, "900 K": -521}, "undoped_seebeck_coefficient_by_axis_microvolt_per_K": {"best conducting": {"600 K": -846, "900 K": -622}, "second": {"600 K": 71, "900 K": 98}, "third": {"600 K": -595, "900 K": -443}}, "undoped_conductivity_over_relaxation_time_1e18_per_ohm_m_s": {"600 K": 0.00045, "900 K": 0.025}, "undoped_conductivity_over_relaxation_time_by_axis_1e18_per_ohm_m_s": {"best conducting": {"600 K": 0.00088, "900 K": 0.05}, "second": {"600 K": 0.0003, "900 K": 0.017}, "third": {"600 K": 0.00018, "900 K": 0.0088}}, "undoped_carriers_of_each_sign_per_cm3": {"600 K": 4900000000000000.0, "900 K": 3e+17}, "fermi_level_below_the_valence_band_top_eV": {"300 K": [-0.11, -0.05, 0.02, 0.17], "600 K": [-0.27, -0.15, -0.03, 0.15], "900 K": [-0.46, -0.28, -0.1, 0.13]}, "conductivity_mass_in_electron_masses": {"300 K": [1.4, 1.4, 1.4, 1.6], "600 K": [1.5, 1.5, 1.5, 1.6], "900 K": [1.6, 1.6, 1.6, 1.7]}, "seebeck_mass_in_electron_masses": {"300 K": [2.0, 2.0, 2.0, 2.1], "600 K": [2.0, 2.0, 2.0, 2.0], "900 K": [2.0, 2.0, 2.0, 1.9]}, "highest_power_factor_over_relaxation_time_1e10_W_per_m_K2_s": {"300 K": 8.7, "600 K": 22, "900 K": 34}, "doping_at_that_power_factor_per_cm3": {"300 K": 3e+20, "600 K": 5e+20, "900 K": 8e+20}, "seebeck_coefficient_at_that_power_factor_microvolt_per_K": {"300 K": 131, "600 K": 150, "900 K": 164}, "gap_of_these_bands_eV": 1.04}, "ground_state": {"method": "r²SCAN+rVV10", "program": "dft", "energy_above_hull_meV_per_atom": 82, "magnetic_order": "none"}, "notes_on_the_results": {"notes": ["The undoped crystal's own electrons and holes change the coefficient by 10 μV/K or more up to 10¹⁸ per cm³ at 900 K, and the second set's often at heavier doping and lower temperature too. Those values hang on the gap, and on giving electrons and holes the same relaxation time. r²SCAN usually makes a gap too narrow. HSE06 gives these bands a gap of 1.57 eV.", "The bands have a gap of 1.04 eV, against a gap of 1.07 eV without spin–orbit coupling.", "Within 0.3 eV of their top, the valence bands have maxima at the zone-boundary point k = (0, 0.5, 0) (one valley). Here k is in the reciprocal axes of the conventional cell. Valleys with a barrier of under 15 meV between them count as one.", "The undoped values hang on the gap, and the coefficient above all on the assumption that electrons and holes have the same relaxation time. At 600 K they hold only for a perfect crystal, since a real one's defects can outnumber so few carriers. At 600 K the coefficient can be tens of μV/K off, since the sums count no state over 18 kT from the Fermi level. At 300 K the gap is too wide for the sums to give them.", "The remaining notes are on the crystal's structure and ground state.", "At its size, the gap in r²SCAN+rVV10 is typically 20 to 40% too narrow, by our tests, and can be under half the real one."]}, "run_times": {"this_property": ["r²SCAN single point, 2 runs (6 atoms): 13 s (72 k-points) and 30 s (280 k-points) on 4 vCPUs (AMD EPYC).", "r²SCAN single point with band energies, 3 runs (6 atoms, 72 k-points): from 17 s (bands at 75 k-points) to 27 s (bands at 216 k-points) on 4 vCPUs (AMD EPYC), summing to 66 s.", "r²SCAN+SOC single point with band energies, 3 runs (6 atoms, 72 k-points): from 34 s (bands at 141 k-points) to 80 s (bands at 309 k-points) on 16 vCPUs (Intel Xeon), summing to 3.0 min.", "BoltzTraP2, band interpolation and Boltzmann transport (6 atoms, 10 bands, 677 irreducible k-points): 16 s on 4 vCPUs (AMD EPYC).", "BoltzTraP2, band interpolation and search for valleys (6 atoms, 10 bands, 677 irreducible k-points): 11 s on 4 vCPUs (AMD EPYC).", "Together these used 57 vCPU-minutes."]}}